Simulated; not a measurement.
{"formula": "NaLi3ZnTeO6", "space_group": "C2", "property": "spin–orbit splittings at the band edges", "method": {"name": "r²SCAN with spin–orbit coupling", "program": "dft", "known_error": "In our tests on 11 semiconductors with no atom heavier than tellurium, r²SCAN's split-off energies were typically 5% under the measured ones (in Carrier and Wei, arXiv:cond-mat/0403409), while its gaps are usually too narrow, and its spin splittings have had only one test against measurement (Sakano et al., arXiv:1205.3005)."}, "notes": ["The bands, and so the gap, were made self-consistent with spin–orbit coupling, with no atom moved.", "Coordinates of k are in the reciprocal axes of the conventional cell.", "The remaining notes are on the crystal's structure and ground state.", "The gap in r²SCAN is typically 20 to 30% too narrow, by our tests."], "structure": {"cell": {"a": 5.232, "b": 9.129, "c": 5.312, "beta": 109.96}, "sites": [["Na", "2a", 0, 0, 0], ["Li", "2a", 0, 0.3331, 0], ["Li", "2a", 0, 0.6809, 0], ["Li", "2b", 0, 0.8485, 0.5], ["Zn", "2b", 0, 0.5194, 0.5], ["Te", "2b", 0, 0.1861, 0.5], ["O", "4c", 0.2193, 0.3359, 0.731], ["O", "4c", 0.231, 0.1879, 0.2826], ["O", "4c", 0.2397, 0.037, 0.7182]], "relaxed_in": "r²SCAN", "starting_structure": "a calculated one from the Open Quantum Materials Database"}, "values": {"r²SCAN_gap_without_the_coupling_eV": 3.46, "r²SCAN_gap_with_the_coupling_eV": 3.46, "valence_top_at": "near k = (0.54, 0, −0.63)", "conduction_bottom_at": "Γ", "valence_spin_splitting_meV": 8, "conduction_spin_splitting_meV": 0, "conduction_spin_splitting_coefficient_α_eV_Å": "under 0.05"}, "ground_state": {"method": "r²SCAN", "program": "dft", "energy_above_hull_meV_per_atom": 6, "magnetic_order": "none"}, "notes_on_the_results": {"notes": ["Without the coupling, neither edge is a threefold level that lies clear of the other bands, so no split-off energy is given.", "Spins at the valence edge: the band's two branches lie 8.0 meV apart. The edge is a valley away from the k-points at which time reversal makes them meet, so it has no linear coefficient.", "Spins at the conduction edge: the band's two branches lie within 1 meV of each other. Near Γ they have no splitting that is linear in k, or one with a coefficient under 0.05 eV Å. The fit gives about 0.007, which is too small to be resolved here."]}, "run_times": {"this_property": ["r²SCAN+SOC single point with band energies (12 atoms, 100 k-points, with a search for the band edges over many further k-points): 10 s on 16 vCPUs (AMD EPYC)."]}}